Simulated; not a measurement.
{"formula": "Cr3Ni6Rh2", "space_group": "P-1", "property": "plasma frequency and Fermi velocity", "method": {"name": "r²SCAN", "program": "The DFT code and BoltzTraP2 26.3.1", "known_error": "In our tests on 28 metals, its plasma frequencies missed the measured ones by 13% in the median and were mostly too high, most of all in the magnets Fe and FeSn, at 1.7 and 2.6 times the measured."}, "notes": ["BoltzTraP2 interpolated the bands from 9242 irreducible k-points. The sums over the Fermi surface are at 300 K, without spin–orbit coupling. The plasma frequency is Drude's, unscreened. All electrons are taken to have one mean free path λ, which isn't calculated. Correlations that make electrons heavier are left out.", "These are the figures of the magnetic order that is given, and can change much with that order.", "The remaining notes are on the crystal's structure and ground state.", "r²SCAN puts the magnetic metals Cr, Fe and Co too low in energy beside many of their compounds, so one that has been made can seem unstable, most of all where that element is among its competing phases.", "r²SCAN can give a metal moments that are too large, or that the real one lacks, and can choose the wrong order."], "values": {"plasma_frequency_eV": 1.89, "rms_fermi_velocity_1e5_m_per_s": 1.24, "resistivity_times_mean_free_path_1e-16_ohm_m2": 19.0, "lowest_plasma_frequency_eV": 1.8, "highest_plasma_frequency_eV": 2.0, "resistivity_times_mean_free_path_along_best_axis_1e-16_ohm_m2": 17.0, "resistivity_times_mean_free_path_along_worst_axis_1e-16_ohm_m2": 20.8}, "structure": {"cell": {"a": 4.44, "b": 5.677, "c": 5.708, "alpha": 107.51, "beta": 97.26, "gamma": 104.91}, "sites": [["Cr", "1a", 0, 0, 0], ["Cr", "2i", 0.0977, 0.3732, 0.8168], ["Ni", "2i", 0.1826, 0.7239, 0.6368], ["Ni", "2i", 0.3586, 0.4506, 0.2704], ["Ni", "2i", 0.4562, 0.8156, 0.0834], ["Rh", "2i", 0.2757, 0.0916, 0.4507]], "relaxed_in": "r²SCAN", "starting_structure": "a calculated one from the Alexandria database"}, "ground_state": {"method": "r²SCAN", "program": "dft", "energy_above_hull_meV_per_atom": 71, "magnetic_order": "antiferromagnetic"}, "notes_on_the_results": {"notes": ["The plasma frequency is 2.00 eV at 19° from b, 1.85 at 19° from c and 1.80 at 22° from the normal to the bc plane, with a root mean square of 1.89. On their own k-mesh, these sums have 1.04 states per eV and atom at the Fermi level.", "The resistivity times λ is 17.0 × 10⁻¹⁶ Ω m² at 17° from b, 19.6 at 14° from c and 20.8 at 17° from the normal to the bc plane, with a harmonic mean of 19.0."]}, "run_times": {"this_property": ["r²SCAN single point with band energies, 71 runs (22 atoms, 378 k-points, spin-polarised): from 71 s (bands at 231 k-points) to 5.7 min (bands at 225 k-points) on 16 vCPUs, summing to 2.4 h.", "BoltzTraP2, band interpolation and Boltzmann transport, 3 runs (22 atoms, 34 bands): from 6 s (141 irreducible k-points) to 11 s (1,124 irreducible k-points) on 4 vCPUs (Intel Xeon), summing to 23 s.", "BoltzTraP2, band interpolation and Boltzmann transport, 2 runs (22 atoms, 34 bands): 39 s (3,439 irreducible k-points) and 5.4 min (9,242 irreducible k-points) on 32 vCPUs.", "Together these used 42 vCPU-hours."]}}